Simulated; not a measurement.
{"series": "Wet etching of Si(SiH₃)₃–Br, with 3 further water molecules", "what_changes": "the etchant", "about": "These values are gathered from the members' own records, and the series may have further members that aren't given here. A pair of members is compared in the methods that have both. The methods disagree on it if two put it in opposite orders, each by more than any stated margin, and it's otherwise too close to tell if one is within that margin. Signs are counted likewise. A percentage is null where the mean size is within the margin. Agreement between methods doesn't show that they're right.", "quantities": [{"quantity": "the free-energy barrier at 25 °C, in kJ/mol, as the largest rise from the separate reactants, their complex or an intermediate", "methods_and_checks": ["Each cluster is a free molecule, whose name gives the bond that breaks after a dash, or as atoms 1 and 2 of its SMILES, and one step's rate isn't a film's etch rate. The functionals' values are def2-TZVPD single points by PySCF 2.15.1, in SMD water unless another continuum is named, on B3LYP-D4's structures, which a learned potential proposed, and with B3LYP-D4's vibrations. Any CCSD(T) is Psi4 1.11's DLPNO, with MP2's correction to the basis limit and ωB97M-V's solvation. The separate reactants are the cluster alone, and the etchant with its waters, each at 1 mol/L but for water, which is pure. Every method's barrier is along the path whose top is the lowest found by ωB97M-V, though it may start from a minimum beside that path, and every method's highest free energy is on that same path, which needn't be the lowest by the other methods. These calculations missed their check against measurements. ωB97M-V's barriers are 13 kJ/mol (17%) off on average for molecules in water, and order 49 of 53 clearly different pairs rightly, but its differences are about as far off as the measured ones are large. Against films' etch rates it's 27 kJ/mol (30%) off for Si, Ge and their compounds, and 44 (54%) too low for metals' oxides. It orders only 24 of 35 clear pairs of films rightly, and wrongly makes nitride faster than silica in dilute HF, and Ge slower than Si in H₂O₂.", {"for": ["OH⁻", "H₃O⁺ (hydrolysis)", "water, helped by HF", "water, helped by F⁻", "water, helped by H₃PO₄", "water, helped by NH₃", "water, helped by NH₄⁺"], "about": "Water's own path also runs in such a bath, so a barrier above water's doesn't mean that this etchant slows the step."}, {"for": ["H₃O⁺ (hydrolysis)"], "about": "H₃O⁺ has to stay beside the bond, and one of its own few waters attacks, so its barrier is probably higher than in a bath. "}], "members": [{"member": "water", "note": "Associative. Its record lists a doubt.", "ωB97M-V": 22.1, "PBE0-D3(BJ)": 26.8, "r²SCAN-D4": 25.9, "LC-ωPBE-D3(BJ)": 24.1, "CCSD(T)": 31.4, "ωB97M-V in C-PCM": 27.6}, {"member": "OH⁻", "note": "Direct. Its record lists a doubt.", "ωB97M-V": 30.7, "PBE0-D3(BJ)": 34.9, "r²SCAN-D4": 31.8, "LC-ωPBE-D3(BJ)": 34.2, "CCSD(T)": 35.5, "ωB97M-V in C-PCM": 36.5}, {"member": "H₃O⁺ (hydrolysis)", "note": "Associative. Its record lists a doubt.", "PBE0-D3(BJ)": 87.2, "r²SCAN-D4": 83.9, "LC-ωPBE-D3(BJ)": 87.3, "CCSD(T)": 101.4, "ωB97M-V in C-PCM": 94.0}, {"member": "HF", "note": "Associative.", "ωB97M-V": 29.7, "PBE0-D3(BJ)": 34.2, "r²SCAN-D4": 32.0, "LC-ωPBE-D3(BJ)": 32.1, "CCSD(T)": 43.8, "ωB97M-V in C-PCM": 39.0}, {"member": "F⁻", "note": "Associative. Its record lists a doubt.", "ωB97M-V": 35.6, "PBE0-D3(BJ)": 39.7, "r²SCAN-D4": 36.3, "LC-ωPBE-D3(BJ)": 38.6, "CCSD(T)": 40.6, "ωB97M-V in C-PCM": 41.7}, {"member": "HF₂⁻", "note": "Associative. Its record lists a doubt.", "ωB97M-V": 26.2, "PBE0-D3(BJ)": 33.9, "r²SCAN-D4": 28.0, "LC-ωPBE-D3(BJ)": 35.0, "CCSD(T)": 37.0, "ωB97M-V in C-PCM": 25.3}, {"member": "water, helped by HF", "note": "Associative. Its record lists a doubt.", "ωB97M-V": 34.0, "PBE0-D3(BJ)": 39.3, "r²SCAN-D4": 37.8, "LC-ωPBE-D3(BJ)": 37.9, "CCSD(T)": 46.1, "ωB97M-V in C-PCM": 38.2}, {"member": "water, helped by F⁻", "note": "Associative. Its record lists a doubt.", "ωB97M-V": 40.3, "PBE0-D3(BJ)": 45.1, "r²SCAN-D4": 41.7, "LC-ωPBE-D3(BJ)": 44.3, "ωB97M-V in C-PCM": 44.6}, {"member": "H₃PO₄", "note": "Associative.", "ωB97M-V": 25.1, "PBE0-D3(BJ)": 30.3, "r²SCAN-D4": 31.9, "LC-ωPBE-D3(BJ)": 29.0, "ωB97M-V in C-PCM": 23.4}, {"member": "water, helped by H₃PO₄", "note": "Associative. Its record lists a doubt.", "ωB97M-V": 33.4, "PBE0-D3(BJ)": 36.4, "r²SCAN-D4": 36.8, "LC-ωPBE-D3(BJ)": 34.5, "ωB97M-V in C-PCM": 34.8}, {"member": "NH₃", "note": "Associative.", "ωB97M-V": 40.5, "PBE0-D3(BJ)": 47.5, "r²SCAN-D4": 47.9, "LC-ωPBE-D3(BJ)": 43.6, "ωB97M-V in C-PCM": 46.6}, {"member": "water, helped by NH₃", "note": "Direct. Its record lists a doubt.", "ωB97M-V": 29.7, "PBE0-D3(BJ)": 31.9, "r²SCAN-D4": 31.3, "LC-ωPBE-D3(BJ)": 30.8, "ωB97M-V in C-PCM": 32.5}, {"member": "water, helped by NH₄⁺", "note": "Associative.", "ωB97M-V": 43.6, "PBE0-D3(BJ)": 44.2, "r²SCAN-D4": 41.3, "LC-ωPBE-D3(BJ)": 47.1, "ωB97M-V in C-PCM": 48.0}, {"member": "HO₂⁻, keeping its O–O bond", "note": "Associative. Its record lists a doubt.", "ωB97M-V": 31.3, "PBE0-D3(BJ)": 38.2, "r²SCAN-D4": 31.8, "LC-ωPBE-D3(BJ)": 36.4, "ωB97M-V in C-PCM": 36.7}]}, {"quantity": "the path's highest free energy above the separate reactants at 25 °C, in kJ/mol", "methods_and_checks": ["Each cluster is a free molecule, whose name gives the bond that breaks after a dash, or as atoms 1 and 2 of its SMILES, and one step's rate isn't a film's etch rate. The functionals' values are def2-TZVPD single points by PySCF 2.15.1, in SMD water unless another continuum is named, on B3LYP-D4's structures, which a learned potential proposed, and with B3LYP-D4's vibrations. Any CCSD(T) is Psi4 1.11's DLPNO, with MP2's correction to the basis limit and ωB97M-V's solvation. The separate reactants are the cluster alone, and the etchant with its waters, each at 1 mol/L but for water, which is pure. Every method's barrier is along the path whose top is the lowest found by ωB97M-V, though it may start from a minimum beside that path, and every method's highest free energy is on that same path, which needn't be the lowest by the other methods. These calculations missed their check against measurements. ωB97M-V's barriers are 13 kJ/mol (17%) off on average for molecules in water, and order 49 of 53 clearly different pairs rightly, but its differences are about as far off as the measured ones are large. Against films' etch rates it's 27 kJ/mol (30%) off for Si, Ge and their compounds, and 44 (54%) too low for metals' oxides. It orders only 24 of 35 clear pairs of films rightly, and wrongly makes nitride faster than silica in dilute HF, and Ge slower than Si in H₂O₂.", {"for": ["OH⁻", "H₃O⁺ (hydrolysis)", "water, helped by HF", "water, helped by F⁻", "water, helped by H₃PO₄", "water, helped by NH₃", "water, helped by NH₄⁺"], "about": "Water's own path also runs in such a bath, so a barrier above water's doesn't mean that this etchant slows the step."}, {"for": ["H₃O⁺ (hydrolysis)"], "about": "H₃O⁺ has to stay beside the bond, and one of its own few waters attacks, so its barrier is probably higher than in a bath. "}], "members": [{"member": "water", "ωB97M-V": 22.1, "PBE0-D3(BJ)": 26.8, "r²SCAN-D4": 25.9, "LC-ωPBE-D3(BJ)": 24.1, "CCSD(T)": 31.4, "ωB97M-V in C-PCM": 27.6}, {"member": "OH⁻", "ωB97M-V": 30.7, "PBE0-D3(BJ)": 34.9, "r²SCAN-D4": 31.8, "LC-ωPBE-D3(BJ)": 34.2, "CCSD(T)": 35.5, "ωB97M-V in C-PCM": 36.5}, {"member": "H₃O⁺ (hydrolysis)", "PBE0-D3(BJ)": 87.2, "r²SCAN-D4": 83.9, "LC-ωPBE-D3(BJ)": 87.3, "CCSD(T)": 101.4, "ωB97M-V in C-PCM": 94.0}, {"member": "HF", "ωB97M-V": 29.7, "PBE0-D3(BJ)": 34.2, "r²SCAN-D4": 32.0, "LC-ωPBE-D3(BJ)": 32.1, "CCSD(T)": 43.8, "ωB97M-V in C-PCM": 39.0}, {"member": "F⁻", "ωB97M-V": 35.6, "PBE0-D3(BJ)": 39.7, "r²SCAN-D4": 36.3, "LC-ωPBE-D3(BJ)": 38.6, "CCSD(T)": 40.6, "ωB97M-V in C-PCM": 41.7}, {"member": "HF₂⁻", "ωB97M-V": 26.2, "PBE0-D3(BJ)": 33.9, "r²SCAN-D4": 28.0, "LC-ωPBE-D3(BJ)": 35.0, "CCSD(T)": 37.0, "ωB97M-V in C-PCM": 25.3}, {"member": "water, helped by HF", "ωB97M-V": 34.0, "PBE0-D3(BJ)": 39.3, "r²SCAN-D4": 37.8, "LC-ωPBE-D3(BJ)": 37.9, "CCSD(T)": 46.1, "ωB97M-V in C-PCM": 38.2}, {"member": "water, helped by F⁻", "ωB97M-V": 40.3, "PBE0-D3(BJ)": 45.1, "r²SCAN-D4": 41.7, "LC-ωPBE-D3(BJ)": 44.3, "ωB97M-V in C-PCM": 44.6}, {"member": "H₃PO₄", "ωB97M-V": 25.1, "PBE0-D3(BJ)": 30.3, "r²SCAN-D4": 31.9, "LC-ωPBE-D3(BJ)": 29.0, "ωB97M-V in C-PCM": 23.4}, {"member": "water, helped by H₃PO₄", "ωB97M-V": 33.4, "PBE0-D3(BJ)": 36.4, "r²SCAN-D4": 36.8, "LC-ωPBE-D3(BJ)": 34.5, "ωB97M-V in C-PCM": 34.8}, {"member": "NH₃", "ωB97M-V": 40.5, "PBE0-D3(BJ)": 47.5, "r²SCAN-D4": 47.9, "LC-ωPBE-D3(BJ)": 43.6, "ωB97M-V in C-PCM": 46.6}, {"member": "water, helped by NH₃", "ωB97M-V": 29.7, "PBE0-D3(BJ)": 31.9, "r²SCAN-D4": 31.3, "LC-ωPBE-D3(BJ)": 30.8, "ωB97M-V in C-PCM": 32.5}, {"member": "water, helped by NH₄⁺", "ωB97M-V": 43.6, "PBE0-D3(BJ)": 44.2, "r²SCAN-D4": 41.3, "LC-ωPBE-D3(BJ)": 47.1, "ωB97M-V in C-PCM": 48.0}, {"member": "HO₂⁻, keeping its O–O bond", "ωB97M-V": 31.3, "PBE0-D3(BJ)": 38.2, "r²SCAN-D4": 31.8, "LC-ωPBE-D3(BJ)": 36.4, "ωB97M-V in C-PCM": 36.7}]}, {"quantity": "the free energy of the whole reaction with the neutral reagent, between separate molecules with no explicit water at 25 °C, in kJ/mol", "methods_and_checks": ["Each cluster is a free molecule, whose name gives the bond that breaks after a dash, or as atoms 1 and 2 of its SMILES, and one step's rate isn't a film's etch rate. The functionals' values are def2-TZVPD single points by PySCF 2.15.1, in SMD water unless another continuum is named, on B3LYP-D4's structures, which a learned potential proposed, and with B3LYP-D4's vibrations. Any CCSD(T) is Psi4 1.11's DLPNO, with MP2's correction to the basis limit and ωB97M-V's solvation. The separate reactants are the cluster alone, and the etchant with its waters, each at 1 mol/L but for water, which is pure.", "Against eight measured equilibria, ωB97M-V's net reactions are 28 kJ/mol (109%) too favourable for the four in which HF replaces a borate's OH, and 6 (47%) off on average for the rest.", {"for": ["HF"], "about": "Against the NBS tables (Wagman et al., J. Phys. Chem. Ref. Data 11, Suppl. 2, 1982), ωB97M-V in SMD hydrates a lone HF 14 kJ/mol (43%) too weakly, and a water 4 kJ/mol (16%) too strongly, which by itself makes the side with HF too high."}], "members": [{"member": "water", "ωB97M-V": 26.5, "PBE0-D3(BJ)": 33.8, "r²SCAN-D4": 24.9, "LC-ωPBE-D3(BJ)": 29.1, "CCSD(T)": 30.1, "ωB97M-V in C-PCM": 20.0}, {"member": "HF", "ωB97M-V": -4.9, "PBE0-D3(BJ)": 5.1, "r²SCAN-D4": -7.2, "LC-ωPBE-D3(BJ)": -0.6, "CCSD(T)": -0.7, "ωB97M-V in C-PCM": -8.6}, {"member": "H₃PO₄", "ωB97M-V": 26.6, "PBE0-D3(BJ)": 34.2, "r²SCAN-D4": 28.9, "LC-ωPBE-D3(BJ)": 25.0, "CCSD(T)": 28.7, "ωB97M-V in C-PCM": 22.3}, {"member": "NH₃", "ωB97M-V": 61.5, "PBE0-D3(BJ)": 65.3, "r²SCAN-D4": 61.6, "LC-ωPBE-D3(BJ)": 60.4, "CCSD(T)": 63.9, "ωB97M-V in C-PCM": 60.1}], "agreement": {"margin": 4.0, "all methods": {"on_each_member's_sign": {"agree": 3, "disagree": 1}, "on_each_pair's_order": {"agree": 5, "disagree": 0, "too_close_to_tell": 1}}, "PBE0-D3(BJ) against ωB97M-V": {"on_each_member's_sign": {"agree": 3, "disagree": 1}, "on_each_pair's_order": {"agree": 5, "disagree": 0, "too_close_to_tell": 1}, "mean_difference": 7.17, "mean_absolute_difference_as_percent_of_the_mean_size": 24.0, "mean_absolute_difference_in_changes_between_members_as_percent_of_their_mean_size": 9.5}, "r²SCAN-D4 against ωB97M-V": {"on_each_member's_sign": {"agree": 4, "disagree": 0}, "on_each_pair's_order": {"agree": 5, "disagree": 0, "too_close_to_tell": 1}, "mean_difference": -0.375, "mean_absolute_difference_as_percent_of_the_mean_size": 5.3, "mean_absolute_difference_in_changes_between_members_as_percent_of_their_mean_size": 7.8}, "LC-ωPBE-D3(BJ) against ωB97M-V": {"on_each_member's_sign": {"agree": 3, "disagree": 0, "too_close_to_tell": 1}, "on_each_pair's_order": {"agree": 5, "disagree": 0, "too_close_to_tell": 1}, "mean_difference": 1.05, "mean_absolute_difference_as_percent_of_the_mean_size": 8.0, "mean_absolute_difference_in_changes_between_members_as_percent_of_their_mean_size": 10.7}, "CCSD(T) against ωB97M-V": {"on_each_member's_sign": {"agree": 3, "disagree": 0, "too_close_to_tell": 1}, "on_each_pair's_order": {"agree": 5, "disagree": 0, "too_close_to_tell": 1}, "mean_difference": 3.07, "mean_absolute_difference_as_percent_of_the_mean_size": 10.3, "mean_absolute_difference_in_changes_between_members_as_percent_of_their_mean_size": 3.8}, "ωB97M-V in C-PCM against ωB97M-V": {"on_each_member's_sign": {"agree": 4, "disagree": 0}, "on_each_pair's_order": {"agree": 5, "disagree": 0, "too_close_to_tell": 1}, "mean_difference": -3.97, "mean_absolute_difference_as_percent_of_the_mean_size": 13.3, "mean_absolute_difference_in_changes_between_members_as_percent_of_their_mean_size": 8.0}}}]}